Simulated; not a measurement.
{"formula": "NiPd", "space_group": "C2/m", "property": "magnetic ground state among collinear orders", "method": {"name": "r²SCAN", "program": "dft", "known_error": "On metals of V to Ni other than oxides and halides in our tests, it told rightly whether a magnet has a net moment or is an antiferromagnet in 82 of 96, made strong magnets' net moments 14% too large on average, and gave moments to 13 of 22 that have no magnetic order. Its competing phases and elements may have used one too. Put on one zero, their energies agreed within 0.13 meV per atom in nine of ten, but about one magnetic run in fifty ended in another state."}, "notes": ["The moments are spins alone, and a site's is that within a sphere whose radius is about 0.4 of its atom's shortest bond.", "Moments that are too large can reverse the polarisation's sign, as they do in iron.", "In our tests r²SCAN made most magnetic metals' net moments too large, a few by over half. A weak moment can be several times too large, and even a large one may not be real."], "caution": "Some of these results are doubtful; see the notes after them.", "structure": {"cell": {"a": 8.85, "b": 2.673, "c": 4.493, "beta": 103.73}, "sites": [["Ni", "4i", 0.1364, 0, 0.372], ["Pd", "4i", 0.3831, 0, 0.1481]], "relaxed_in": "r²SCAN", "starting_structure": "a calculated one from the Alexandria database"}, "values": {"magnetic_order": "ferromagnetic", "kind_of_order_is_decided_in_this_method": true, "net_moment_μB_per_formula_unit": 1.14, "magnetisation_T": 0.52, "site_moments_μB": {"Ni": 0.97, "Pd": 0.26}, "spin_polarisation_at_fermi_level_percent": -77, "list_of_orders": [{"order": "parallel spins", "energy_meV_per_magnetic_atom": 0}, {"order": "spins opposed in none of the Ni–Ni pairs at 2.46 Å, none at 2.91 Å and all at 3.63 Å", "energy_meV_per_magnetic_atom": 45}, {"order": "spins opposed in none of the Ni–Ni pairs at 2.46 Å, all at 2.91 Å and none at 3.63 Å", "energy_meV_per_magnetic_atom": 60}, {"order": "spins opposed in none of the Ni–Ni pairs at 2.46 Å, all at 2.91 Å and all at 3.63 Å", "energy_meV_per_magnetic_atom": 60}, {"order": "spins opposed in all of the Ni–Ni pairs at 2.46 Å, none at 2.91 Å and none at 3.63 Å", "energy_meV_per_magnetic_atom": 103}]}, "ground_state": {"method": "r²SCAN", "program": "dft", "energy_above_hull_meV_per_atom": 44}, "notes_on_the_results": {"notes": ["By their coarse meshes of k-points, the list's energies can be several meV off.", "The polarisation is averaged over about 0.1 eV, and is negative since it favours the minority spin.", "This is the lowest state found from 14 collinear starts. The list's distances and energies, per Ni, are from rougher runs with fewer k-points, on the structure relaxed from parallel spins. With the two compared states relaxed and with the full k-points, the best other state lies 45 meV per Ni higher. The list leaves out further states, from +94 up."]}}